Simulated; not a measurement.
{"formula": "Fe3Si", "space_group": "Fm-3m", "property": "vacancy", "of": {"defect": "Fe vacancy", "site": ["Fe", "4a", 0, 0, 0], "charge": 0}, "method": {"name": "r²SCAN supercell, relaxed in a fixed cell", "program": "dft", "known_error": "In 25 pure metals the vacancy's energy was 0.3 eV from the measured one on average and up to 1.1 eV off; no alloy or metallic compound was checked, and of magnetic compounds only two oxides, whose O vacancies were 0.3 and 0.9 eV too high."}, "notes": ["It is in a ferromagnetic supercell of 64 atoms that repeats every 9.7 Å.", "In the compound the chemical potential of Fe is at most its element's, and wherever it is lower, the vacancy costs less by as much.", "An element's sites are numbered in the order in which the structure lists them.", "The remaining notes are on the crystal's structure and ground state.", "r²SCAN can give a metal moments that are too large, or that the real one lacks, and can choose the wrong order."], "structure": {"cell": {"a": 5.621}, "sites": [["Fe", "4a", 0, 0, 0], ["Fe", "8c", 0.25, 0.25, 0.25], ["Si", "4b", 0.5, 0.5, 0.5]], "relaxed_in": "r²SCAN", "starting_structure": "a measured one from the Crystallography Open Database"}, "values": {"formation_energy_with_its_atom_put_in_its_element_eV": 0.57, "the_same_with_no_atom_moved_eV": 1.51, "element_as": "ferromagnetic bcc Fe (space group Im-3m)", "change_of_net_moment_muB": -0.3}, "ground_state": {"method": "r²SCAN", "program": "dft", "energy_above_hull_meV_per_atom": 0, "magnetic_order": "ferromagnetic"}, "notes_on_the_results": {"notes": ["Of the sites that DFT relaxed, the cheapest is Fe1.", "Relaxing moves the nearest atoms: 8 Fe by 0.18 Å inwards on average; 6 Si by 0.10 Å outwards on average.", "A learned potential (PET-OMat) gave DFT its first guesses. It also pushed the atoms around this vacancy to look for other minima, and the lowest that it reached in that way led DFT to the same energy as another starting structure. Also relaxed: Fe2, 0.44 eV higher (its largest move is Fe's 0.13 Å)."]}, "run_times": {"this_property": ["The learned potential PET-OMat, relaxations of a supercell with a vacancy (63 atoms, 2 defect positions): 31 s on 16 vCPUs (Intel Xeon).", "r²SCAN relaxation in a fixed cell, 4 runs (3×3×3 k-mesh, spin-polarised): from 3.8 min (63 atoms, 4 steps) to 18 min (63 atoms, 11 steps) on 16 vCPUs (AMD EPYC), summing to 31 min.", "r²SCAN single point, 2 runs (4 atoms, spin-polarised): 3 s (432 k-points) and 10 s (3,456 k-points) on 4 vCPUs (AMD EPYC).", "r²SCAN single point, 3 runs (63 atoms, spin-polarised): from 99 s (3×3×3 k-mesh) to 2.8 min (6×6×6 k-mesh) on 16 vCPUs, summing to 6.2 min.", "Together these used 10 vCPU-hours.", "Its runs, timed or not, include those on the perfect crystal, but not any shared ones behind its element's energy."]}}